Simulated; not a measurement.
{"formula": "MnSn2SbTe5", "space_group": "Cmc2_1", "property": "spontaneous polarisation and its reversal", "method": {"name": "r²SCAN+rVV10, with a search for a non-polar structure from which the Berry phase could be followed, at 0 K", "program": "The DFT code, with our own scripts for that search", "known_error": "The error of these figures isn't known, since our tests against measurement counted no such run."}, "notes": ["The search went on to far references, which take a large shear, or a shift of over 1.2 Å for some atom or 0.56 Å as a root mean square.", "Of six far references that were found, DFT was given only the two that a learned potential, PET-OMat, chose after relaxing each itself. No value here is the potential's.", "References were sought only in the cell of the crystal's magnetic order. An antipolar order that needs a larger cell wasn't tried, and could lie far lower, even below the crystal.", "The values leave out spin–orbit coupling.", "The remaining notes are on the crystal's structure and ground state.", "r²SCAN+rVV10 can choose the wrong magnetic order, or give one to a crystal that really has none."], "caution": "The crystal's structure or ground state is in some doubt; see the notes after the results.", "values": {"spontaneous_polarisation_μC_per_cm2": null, "switching_barrier_upper_bound_meV_per_atom": null, "polar_well_depth_upper_bound_meV_per_atom": null, "ideal_switching_field_upper_bound_MV_per_cm": null}, "structure": {"cell": {"a": 4.241, "b": 19.151, "c": 13.777}, "sites": [["Mn", "4a", 0, 0.0342, 0], ["Sn", "4a", 0, 0.3715, 0.0975], ["Sn", "4a", 0, 0.3886, 0.752], ["Sb", "4a", 0, 0.2835, 0.435], ["Te", "4a", 0, 0.0312, 0.6711], ["Te", "4a", 0, 0.0976, 0.424], ["Te", "4a", 0, 0.1569, 0.096], ["Te", "4a", 0, 0.2344, 0.7872], ["Te", "4a", 0, 0.4272, 0.3895]], "relaxed_in": "r²SCAN+rVV10", "starting_structure": "a calculated one from the Alexandria database"}, "ground_state": {"method": "r²SCAN+rVV10", "program": "dft", "energy_above_hull_meV_per_atom": 77, "magnetic_order": "antiferromagnetic"}, "notes_on_the_results": {"notes": ["This run failed a check, so its figures are only in these notes, as calculated, and aren't given as values. In r²SCAN+rVV10 the crystal's own gap is only 0.09 eV, under our limit of 0.15 eV, below which a Berry phase may not be converged.", "No polarisation or barrier is given. The reference is a non-polar structure halfway to the reversed crystal, but it came out with no gap, or nearly none, which in a magnet may be a failing of the calculation. Each atom is taken straight to a nearby place of its kind in the reversed copy, so routes on which a group turns far, and most on which layers slide, aren't tried.", "Relaxed with its symmetry held, the reference has space group P2_1/m, and came out 54.5 meV per atom above the crystal.", "With its own axes and origin, it has a = 4.612 Å, b = 11.852 Å, c = 10.279 Å and beta = 99.58°, with Mn at 2e (0.0171, 0.25, 0.0147), Sn at 4f (0.48, 0.0304, 0.7799), Sb at 2e (0.7053, 0.25, 0.4397), Te at 2a (0, 0, 0), Te at 2e (0.5683, 0.25, 0.1516), Te at 2e (0.8242, 0.25, 0.7475) and Te at 4f (0.2218, 0.0838, 0.4437).", "This reference did relax, but we give no depth for the polar well where a calculation on its route failed or is in doubt.", "A far one, in space group Pmma, lies 60.6 meV per atom above the crystal. It gives no polarisation, since it came out with no gap, or nearly none, which in a magnet may be a failing of the calculation.", "A far one, in space group Pmma, lies 62.8 meV per atom above the crystal. It gives no polarisation, since it came out with no gap, or nearly none, which in a magnet may be a failing of the calculation.", "The remaining notes are on the crystal's structure and ground state.", "Calculated moments can open a gap as narrow as this crystal's in one that is really a metal, as r²SCAN's do in TaSe₂, though a real gap may also be wider."]}, "run_times": {"this_property": ["r²SCAN+rVV10 relaxation, 8 runs (36 atoms, spin-polarised): from 46 s (36 k-points, 4 steps) to 6.4 min (40 k-points, 17 steps) on 16 vCPUs, summing to 29 min.", "r²SCAN+rVV10 single point, 2 runs (36 atoms, spin-polarised): 56 s (96 k-points) and 2.1 min (90 k-points) on 16 vCPUs (Intel Xeon).", "The learned potential PET-OMat, screening of polarisation-switching paths (36 atoms, 6 paths): 43 s on 4 vCPUs (Intel Xeon).", "Together these used 8.6 vCPU-hours."]}}